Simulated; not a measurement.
{"material": "TiCu on GaN(0001)", "family": "contacts to nitride semiconductors", "design": {"semiconductor": "GaN", "face": "(0001)", "contact": "TiCu"}, "name": "TiCu on GaN(0001)", "semiconductor": "GaN", "semiconductor_face": "(0001)", "contact": "TiCu", "contact_structure": "relaxed from COD 1524654", "contact_space_group": "P4/nmm", "spin": "none, so any magnetic order is left out", "terminating_element": null, "segregated_element": null, "method": "Periodic cells of alternating semiconductor and contact, each with two interfaces and its own orientation of the contact, which takes the strain. The learned potential PET-MAD chose each cell's endings and arrangement. Our DFT code then relaxed all but the semiconductor's middle in r²SCAN (PAW, 480 eV). A barrier joins r²SCAN's Fermi level to the bulk's HSE06 band edges through the electrostatic potential in that middle, with spin–orbit coupling in the valence edge. It is the named face's, and the interface energy is the mean of that face's and the opposite one's. The interface energy is against the bulk semiconductor and the strained contact, whose strain energy is the learned potential's, at the chemical potentials given, which are in the middle of any range that is left free, and against the pure element for any added atoms. That with no reservoir has each cell at the potentials that favour it least, of those that the two crystals allow. A relaxation has settled once its forces are under 0.12 eV/Å and the next step promises under 0.03 eV, or once they are under 0.35 eV/Å and two steps have gained under 0.03 eV.", "check_against_measurements": {"summary": "This method failed its comparison with measurements on such contacts. Against published electron barriers of 13 contacts on GaN and AlN, it was 1.16 eV off (root mean square), though studies of n-type and p-type layers differ by more than that among themselves. Within one study, the difference between two contacts was 1.00 eV off, which is worse than the 0.42 eV of predicting none. AlGaN₂, BN, most compounds and interface energies are unchecked. That comparison came before the search was made to favour stoichiometric faces, and a rerun of most of its cases was still worse than predicting none. The calculated gaps of GaN and AlN are 3.15 and 5.61 eV, against a measured 3.43 (Liu et al., MRS Proceedings) and 6.02 (Physical Review B 82, 075208, 2010). So these values are this method's, and aren't known to be a real contact's.", "properties": {}}, "notes": ["with one cell, the barrier is that of the arrangement found, and another search could give a different one", "on this polar face the barrier is rough, as the potential's slope in the semiconductor's middle is followed in a straight line to the face", "every interface is clean and at 0 K; the search lets the outer 3 to 4 Å of each crystal mix, which for a reactive metal can take up most or all of the contact, as that may be only 11 Å thick", "the search is short and can miss the lowest arrangement, and the barriers have no image lowering or band bending", "the k-mesh is shifted to leave out the zone's centre, so states at a band's very edge aren't sampled; a negative barrier means that the Fermi level lies in the band, and its size is rough", "VASP supplied the band edges' small steps from the k-mesh to the true extrema, and the spin–orbit shift", "in choosing the cells, any more or less N than a stoichiometric face has was priced at whichever end of the semiconductor's range of chemical potentials favours it least", "the search could add or remove outer atoms, so the element that meets the contact needn't be the one that usually ends this face"], "electron_barrier_eV": 0.69, "hole_barrier_eV": 2.46, "hse06_band_gap_eV": 3.15, "interface_energy_J_per_m2": 0.44, "interface_energy_with_no_reservoir_J_per_m2": 0.88, "values_are": "means over the cells", "cells_without_a_result": 0, "barrier_standard_error_eV": 0.27, "barrier_standard_error_is": "from the 0.27 eV by which such a contact's cells usually scatter", "chemical_potentials_against_the_elements_eV": {"Ga": -0.65, "N": -0.65, "Ti": -0.15, "Cu": -0.15}, "cells": [{"contact_face": "(100)", "contact_strains_percent": [2.8, -5.9], "area_angstrom2": 35.2, "formula": "Cu16Ga33N35Ti20", "electron_barrier_eV": 0.69, "hole_barrier_eV": 2.46, "interface_energy_J_per_m2": 0.44, "rough_electron_barrier_at_the_opposite_face_eV": 0.73, "depth_of_the_deepest_atom_whose_bonding_differs_from_the_bulks_angstrom": 5.1, "k_mesh": [6, 6, 1], "largest_force_eV_per_angstrom": 0.093, "relaxation_settled": true, "thickest_mixed_layer_angstrom": 0.9, "contact_atoms": 36, "contact_atoms_over_3.6_angstrom_from_the_semiconductors": 20, "structure_from_the_learned_potential": {"lattice_angstrom": [[6.377, 0.0, 0.0], [-3.188, 5.523, 0.0], [-1.386, -2.038, 37.112]], "species": ["Ti", "Cu", "Ti", "Ti", "Cu", "Cu", "Cu", "Cu", "N", "Ti", "Ti", "Ga", "Ti", "N", "N", "N", "N", "Ga", "Ga", "Ga", "Ga", "N", "N", "N", "N", "Ga", "Ga", "Ga", "Ga", "N", "N", "N", "N", "Ga", "Ga", "Ga", "Ga", "N", "N", "N", "N", "Ga", "Ga", "Ga", "Ga", "N", "N", "N", "N", "Ga", "Ga", "Ga", "Ga", "N", "N", "N", "N", "Ga", "Ga", "Ga", "Ga", "N", "N", "N", "N", "Ga", "Ga", "Ga", "Ga", "N", "Ga", "Ga", "N", "N", "N", "Ga", "Ga", "Ti", "Ti", "Ti", "N", "N", "Ti", "Cu", "Cu", "Cu", "Ti", "Ti", "Ti", "Cu", "Ti", "Cu", "Ti", "Ti", "Cu", "Cu", "Ti", "Ti", "Cu", "Cu", "Ti", "Ti", "Cu", "Cu"], "cartesian_positions_angstrom": [[1.37, 2.763, -16.228], [4.647, 0.178, -16.201], [4.608, 2.787, -16.132], [1.127, 0.163, -15.479], [0.005, 4.3, -14.856], [3.059, 1.558, -14.606], [2.722, 4.061, -14.486], [5.421, 1.111, -14.134], [0.003, 3.787, -13.0], [4.651, 3.039, -12.746], [1.425, 2.553, -12.764], [0.394, -0.006, -12.581], [3.287, 0.084, -12.558], [4.76, 2.77, -10.758], [1.596, 2.745, -10.768], [3.193, 5.514, -10.633], [3.213, 0.017, -10.623], [-0.021, 1.84, -10.066], [1.622, 4.574, -10.037], [3.184, 1.871, -10.03], [-1.591, 4.602, -10.014], [-0.002, 1.848, -8.126], [3.19, 1.851, -8.108], [1.601, 4.592, -8.107], [-1.586, 4.598, -8.092], [0.003, 0.004, -7.456], [3.198, 0.001, -7.457], [1.59, 2.76, -7.446], [-1.589, 2.762, -7.442], [0.001, 0.002, -5.516], [4.784, 2.76, -5.508], [0.004, 5.524, -5.517], [1.594, 2.76, -5.511], [1.596, 4.603, -4.863], [3.19, 1.84, -4.861], [-1.591, 4.605, -4.864], [0.001, 1.84, -4.86], [1.594, 4.602, -2.917], [3.188, 1.841, -2.917], [-1.594, 4.602, -2.917], [0.0, 1.841, -2.917], [0.0, 0.0, -2.277], [4.783, 2.761, -2.277], [0.0, 5.522, -2.277], [1.594, 2.761, -2.277], [0.0, 0.0, -0.32], [4.783, 2.761, -0.32], [0.0, 5.522, -0.32], [1.594, 2.761, -0.32], [1.594, 4.602, 0.32], [3.188, 1.841, 0.32], [-1.594, 4.602, 0.32], [0.0, 1.841, 0.32], [1.594, 4.602, 2.277], [3.188, 1.841, 2.277], [-1.594, 4.602, 2.277], [0.0, 1.841, 2.277], [0.0, 0.0, 2.917], [4.783, 2.761, 2.917], [0.0, 5.522, 2.917], [1.594, 2.761, 2.917], [-0.0, 0.019, 4.9], [4.77, 2.764, 4.881], [-0.002, 5.496, 4.886], [1.602, 2.764, 4.881], [1.605, 4.616, 5.519], [3.186, 1.806, 5.468], [-1.607, 4.614, 5.52], [-0.003, 1.848, 5.547], [3.184, 1.767, 7.491], [1.356, 2.56, 7.719], [-1.364, 2.56, 7.718], [1.566, 4.508, 7.508], [-1.572, 4.506, 7.507], [-0.004, 2.768, 9.297], [-0.002, -0.458, 8.447], [3.185, -0.037, 8.315], [1.435, 3.87, 10.278], [-1.439, 3.868, 10.279], [-0.002, 1.292, 10.677], [1.745, 2.159, 11.161], [4.63, 2.163, 11.168], [3.19, 0.896, 11.116], [0.001, 4.287, 12.417], [5.228, -0.274, 12.756], [1.15, -0.277, 12.765], [1.623, 2.509, 13.107], [-1.63, 2.52, 13.112], [3.191, 0.699, 14.495], [3.171, 3.797, 14.685], [-0.008, 0.799, 14.75], [0.013, 3.697, 14.784], [-1.633, 2.384, 16.237], [1.63, 2.388, 16.255], [-1.556, 4.988, 16.252], [1.554, 4.982, 16.298], [3.18, 0.746, 17.84], [0.003, 0.778, 17.824], [-0.04, 3.693, 17.853], [3.225, 3.735, 17.81], [-1.661, 2.416, 19.435], [1.647, 2.382, 19.372], [-1.621, 4.959, 19.486], [1.635, 4.934, 19.39]]}, "structure_relaxed_in_r2scan": {"lattice_angstrom": [[6.377, 0.0, 0.0], [-3.188, 5.523, 0.0], [-1.403, -2.089, 37.094]], "species": ["Ti", "Cu", "Ti", "Ti", "Cu", "Cu", "Cu", "Cu", "N", "Ti", "Ti", "Ga", "Ti", "N", "N", "N", "N", "Ga", "Ga", "Ga", "Ga", "N", "N", "N", "N", "Ga", "Ga", "Ga", "Ga", "N", "N", "N", "N", "Ga", "Ga", "Ga", "Ga", "N", "N", "N", "N", "Ga", "Ga", "Ga", "Ga", "N", "N", "N", "N", "Ga", "Ga", "Ga", "Ga", "N", "N", "N", "N", "Ga", "Ga", "Ga", "Ga", "N", "N", "N", "N", "Ga", "Ga", "Ga", "Ga", "N", "Ga", "Ga", "N", "N", "N", "Ga", "Ga", "Ti", "Ti", "Ti", "N", "N", "Ti", "Cu", "Cu", "Cu", "Ti", "Ti", "Ti", "Cu", "Ti", "Cu", "Ti", "Ti", "Cu", "Cu", "Ti", "Ti", "Cu", "Cu", "Ti", "Ti", "Cu", "Cu"], "cartesian_positions_angstrom": [[1.389, 2.773, -16.24], [4.646, 0.243, -16.169], [4.634, 2.837, -16.098], [1.128, 0.235, -15.42], [0.048, 4.31, -14.856], [3.06, 1.632, -14.543], [2.735, 4.09, -14.49], [5.392, 1.094, -14.069], [-0.024, 3.805, -13.004], [4.644, 3.038, -12.745], [1.364, 2.525, -12.825], [0.422, -0.007, -12.567], [3.214, 0.101, -12.56], [4.751, 2.77, -10.739], [1.594, 2.73, -10.781], [3.187, 5.5, -10.597], [3.211, 0.012, -10.61], [-0.026, 1.832, -10.091], [1.615, 4.558, -10.062], [3.174, 1.865, -10.041], [-1.589, 4.598, -10.024], [-0.002, 1.843, -8.115], [3.189, 1.844, -8.091], [1.596, 4.582, -8.097], [-1.585, 4.591, -8.074], [-0.0, -0.004, -7.477], [3.198, -0.007, -7.466], [1.588, 2.753, -7.454], [-1.588, 2.755, -7.452], [-0.002, -0.0, -5.514], [4.782, 2.758, -5.5], [0.001, 5.522, -5.508], [1.591, 2.757, -5.502], [1.594, 4.601, -4.873], [3.187, 1.838, -4.87], [-1.596, 4.603, -4.875], [-0.002, 1.837, -4.869], [1.594, 4.602, -2.917], [3.188, 1.841, -2.917], [-1.594, 4.602, -2.917], [0.0, 1.841, -2.917], [0.0, 0.0, -2.277], [4.783, 2.761, -2.277], [0.0, 5.522, -2.277], [1.594, 2.761, -2.277], [0.0, 0.0, -0.32], [4.783, 2.761, -0.32], [0.0, 5.522, -0.32], [1.594, 2.761, -0.32], [1.594, 4.602, 0.32], [3.188, 1.841, 0.32], [-1.594, 4.602, 0.32], [0.0, 1.841, 0.32], [1.594, 4.602, 2.277], [3.188, 1.841, 2.277], [-1.594, 4.602, 2.277], [0.0, 1.841, 2.277], [0.0, 0.0, 2.917], [4.783, 2.761, 2.917], [0.0, 5.522, 2.917], [1.594, 2.761, 2.917], [0.0, 0.021, 4.891], [4.771, 2.763, 4.863], [-0.001, 5.486, 4.86], [1.606, 2.763, 4.861], [1.607, 4.61, 5.535], [3.188, 1.795, 5.466], [-1.608, 4.609, 5.538], [0.0, 1.855, 5.569], [3.19, 1.722, 7.428], [1.415, 2.564, 7.792], [-1.409, 2.561, 7.799], [1.574, 4.489, 7.482], [-1.569, 4.485, 7.484], [0.001, 2.772, 9.312], [0.001, -0.508, 8.527], [3.193, -0.062, 8.307], [1.44, 3.851, 10.325], [-1.428, 3.875, 10.318], [-0.011, 1.266, 10.669], [1.711, 2.159, 11.232], [4.636, 2.183, 11.218], [3.181, 0.958, 10.998], [-0.008, 4.412, 12.425], [5.229, -0.225, 12.725], [1.135, -0.226, 12.744], [1.55, 2.543, 13.126], [-1.607, 2.566, 13.103], [3.18, 0.75, 14.542], [3.168, 3.822, 14.661], [-0.034, 0.826, 14.762], [-0.018, 3.737, 14.82], [-1.663, 2.412, 16.26], [1.624, 2.41, 16.271], [-1.61, 5.012, 16.276], [1.565, 5.002, 16.3], [3.17, 0.755, 17.814], [-0.02, 0.833, 17.849], [-0.038, 3.694, 17.831], [3.2, 3.779, 17.83], [-1.702, 2.425, 19.438], [1.661, 2.409, 19.401], [-1.569, 4.97, 19.447], [1.56, 4.956, 19.374]]}}], "notes_on_the_results": {"notes": ["the search could add or remove atoms at the chemical potentials given, as if from a reservoir, and the interface energy includes what that gained; had the two crystals been their only source, with pure elements left over, the same cells would give 0.88 J/m², or less if those elements reacted in turn"]}, "run_times": ["structure search with the learned potential PET-MAD (104 atoms): 596 s on 16 vCPUs (AMD EPYC).", "r²SCAN relaxation in our DFT code (104 atoms): 132 s on 16 vCPUs (Intel Xeon).", "r²SCAN single point in our DFT code (104 atoms): 1,200 s on 16 vCPUs (Intel Xeon)."]}